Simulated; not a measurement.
{"formula": "SrIn2As2", "space_group": "P6_3/mmc", "property": "the elastic constants, and the bulk, shear and Young's moduli", "method": {"name": "small strains, starting from the crystal as relaxed in rev-vdW-DF2", "program": "VASP 6.6.1", "run_in": "rev-vdW-DF2", "as_run": ["VASP strained the relaxed crystal, in rev-vdW-DF2."], "in_general": "The cell is strained slightly along each independent direction, its atoms are relaxed, and the elastic constants are read from the stresses, in the ground state's own method and magnetic order. The moduli are Hill's means for a dense polycrystal at 0 K. They say how a perfect crystal gives at first, and nothing of when it yields or breaks. Our DFT code, VASP or ABINIT gives the forces and stresses, and our own scripts fit the constants to them. Outside our DFT code they also relax the atoms, and they correct VASP's stress for its cutoff."}, "notes": ["VASP strained the relaxed crystal, in rev-vdW-DF2."], "values": {"bulk_modulus_in_GPa": 46, "shear_modulus_in_GPa": 29, "Young's_modulus_in_GPa": 72}, "structure": {"cell": {"a": 4.266, "c": 18.128}, "sites": [["Sr", "2a", 0, 0, 0], ["In", "4f", "1/3", "2/3", 0.1727], ["As", "4f", "1/3", "2/3", 0.6075]], "relaxed_in": "rev-vdW-DF2", "starting_structure": "a calculated one from the Materials Project"}, "notes_on_the_results": {"notes": ["Elastic constants in GPa (atoms relaxed under strains of about 1%, x along a and y in the plane of a and b): C₁₁ = 86.6, C₁₂ = 25.2, C₁₃ = 26.6, C₃₃ = 84.4, C₄₄ = 27.0.", "A polycrystal, by Hill's mean: bulk modulus 46.0 GPa, shear modulus 28.8 GPa, Young's modulus 71.6 GPa, Poisson's ratio 0.24."]}, "run_times": {"this_calculation": ["The learned potential PET-OMat, finite-difference Hessian to precondition DFT's relaxation, 5 runs (10 atoms): 9 to 15 s each on 4 vCPUs, summing to 65 s.", "VASP, rev-vdW-DF2 relaxation in a fixed cell for the elastic constants, 5 runs (10 atoms, 784 k-points): from 12 min (2 steps) to 63 min (3 steps) on 16 vCPUs (AMD EPYC), summing to 2.6 h.", "VASP, rev-vdW-DF2 single point for the elastic constants (10 atoms, 784 k-points): 6.2 min on 16 vCPUs (AMD EPYC).", "Together these used 44 vCPU-hours."]}}